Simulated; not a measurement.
{"step": "CH2CHCH* → CHCHCH* + H*", "face": "IrSi(011)", "about": "Part of a network of reactions for the thermal atomic layer deposition of IrSi on itself. The slab was cut from the crystal at rev-vdW-DF2's lattice (a = 5.556, b = 3.295, c = 6.265 Å), and is 7.4 Å thick, with its lowest 50% of atoms held and Si outermost. In rev-vdW-DF2 it had the lowest surface energy, by only 1 to 3%, of 38 endings of 9 low-index faces that aren't polar, each in its smallest cell, at chemical potentials midway between those of the film's equilibria with its two neighbouring solids. In rev-vdW-DF2's tests of this slab with Cl, CO and an adatom, a finer k-mesh than the energies' moved an energy of adsorption by up to 0.03 eV (1.6%), and more held layers by 0.07 eV (4.1%), where the percentages are of those energies' mean size.", "method": "Plane-wave PAW DFT in our DFT code. rev-vdW-DF2 made the structures and vibrations, from starts that learned potentials proposed, and r²SCAN+rVV10, optB88-vdW and RPBE are single points on those structures. optB88-vdW is close kin to rev-vdW-DF2, so their agreement shows little, and RPBE has no dispersion, so it binds large fragments too weakly. A star marks what is adsorbed. Each fragment is alone in its cell on a clean face, where a film that grows is crowded and rough. Energies are electronic, with no zero-point energy unless they say so. The slab is Ir48Si48, with its lowest 48 atoms held, in a cell of 1.57 nm² by 25 Å, with a dipole correction. Its k-mesh is 2×2 shifted for structures and 2×2 shifted for energies, which are extrapolated from a Gaussian smearing of 0.2 eV. Each energy had a search for lower electronic states. rev-vdW-DF2's also tested for a magnet, and the other methods have spin only where it found one. Wavenumbers are with the slab held still, so by the reduced mass the stretch of a bond to one of its atoms is too low, by up to about half where that atom is much the lighter. Reactants and products are each at their lowest found, and apart, from runs that aren't among those timed here. Atoms count as bonded within 1.22 times the sum of their covalent radii plus 0.1 Å, and hollows of different stacking aren't told apart.", "search": "The learned potential PET-MAD began 18 scans and 40 guesses with the bonds half made, and refined the lowest, which it also tried at 24 other places. Another learned potential climbed from 32 copies of the lowest tops. DFT tried 3 of the lowest paths, and a lower one may exist. Moves between sites and conformers are taken to be faster than the step. One calculator jumped between all these structures, which is the likely cause of any warning on its trajectory's energy.", "known_errors": ["Against 15 barriers of small molecules on Ru, Rh, Ir and NiAl, derived from measurements (three are those of functionals that match molecular beams, one of them RPBE), the mean absolute error was 0.41 eV (46% of the mean size) in rev-vdW-DF2, 0.50 (55%) in r²SCAN+rVV10, 0.35 (39%) in optB88-vdW and 0.16 (18%) in RPBE. On average rev-vdW-DF2 put the 7 from the gas 0.56 eV (77%) too low, the 5 splittings on the surface 0.29 eV (31%) too low and the 3 recombinations 0.28 eV (22%) too high. In rev-vdW-DF2, 29 differences between them of over 0.2 eV (0.87 on average) were 58% off, and 86% had the right sign. So rev-vdW-DF2 missed our pass mark (0.2 eV and 25%, with differences under 50% off and 85% right in sign). RPBE met it. Trends between faces are barely tested. No measured case had a halogen, a precursor or a large ligand, or was on Mo or a silicide.", "A random 162 steps were searched again on PET-MAD alone, about three times as hard and from another seed. In rev-vdW-DF2 its top was over 0.1 eV lower (about 14% of a typical barrier) in 24, and that much higher in 11. Only 10 of the lower ones were converged saddles that lead to the products, and those were at most 0.5 eV lower.", "As a test of the program alone, VASP made r²SCAN+rVV10 single points on the same structures for 1099 steps of smaller fragments without spin. Its barriers differed from our DFT code's by a mean 0.004 eV (0.6% of their mean size), and by at most 0.03."], "outcome": "The top is a saddle that was converged on DFT's forces, with a negative curvature along its mode. DFT relaxations from its two sides gave the structures before and after it. Those could stop at 0.05 eV/Å, so either may be a shelf and no true minimum.", "top_above_the_reactants_eV": {"rev-vdW-DF2": 0.66, "r²SCAN+rVV10": 0.6, "optB88-vdW": 0.81, "RPBE": 0.72, "range": "0.21 eV, 30% of their mean size (0.21 eV without RPBE)"}, "reaction_energy_eV": {"rev-vdW-DF2": 0.18, "r²SCAN+rVV10": 0.02, "optB88-vdW": 0.28, "RPBE": 0.19, "range": "0.26 eV, 155% of their mean size (0.26 eV without RPBE)", "signs": "too near zero to tell"}, "rates": {"about": "By transition-state theory, at kT/h over the highest in free energy of the top and the two sides, with no tunnelling, diffusion or count of equivalent paths. Where two fragments meet, a constant is per site, and is to be multiplied by both coverages. The adsorbate's atoms vibrate harmonically on a rigid slab, with imaginary modes and those under 50 cm⁻¹ raised to that, which understates the entropy of what is loosely bound.", "°C": [200, 300, 400], "forward": {"rev-vdW-DF2_zero_point_change_to_the_top_eV": -0.18, "rev-vdW-DF2_prefactor_over_the_top_at_300_°C_per_s": "7.9e+12", "log10_rate_constant_per_s": {"rev-vdW-DF2": [7.7, 8.6, 9.3], "r²SCAN+rVV10": [8.3, 9.2, 9.8], "optB88-vdW": [6.1, 7.3, 8.2], "RPBE": [7.0, 8.1, 8.9], "range": [2.2, 1.9, 1.6], "range_without_RPBE": [2.2, 1.9, 1.6]}}, "backward": {"rev-vdW-DF2_zero_point_change_to_the_top_eV": -0.06, "rev-vdW-DF2_prefactor_over_the_top_at_300_°C_per_s": "4.8e+12", "log10_rate_constant_per_s": {"rev-vdW-DF2": [8.1, 8.9, 9.5], "r²SCAN+rVV10": [7.1, 8.1, 8.8], "optB88-vdW": [7.7, 8.6, 9.2], "RPBE": [7.7, 8.6, 9.2], "range": [1.0, 0.8, 0.7], "range_without_RPBE": [1.0, 0.8, 0.7]}}}, "in_rev-vdW-DF2": {"apart": {"CH2CHCH*": "C to 1 Ir and 1 Si; C to 1 Ir; C to 1 Si", "CHCHCH*": "C to 1 Si; C to 1 Ir and 1 Si", "H*": "H to 1 Ir"}, "along_the_path": {"before": {"eV_against_the_top_on_the_structures_mesh": -0.6, "parting_C5–H6_Å": 1.1, "bonded": "C to 1 Ir and 1 Si; C to 1 Si"}, "top": {"eV_against_the_top_on_the_structures_mesh": 0.0, "parting_C5–H6_Å": 1.39, "bonded": "C to 1 Ir and 1 Si; C to 1 Si; H to 1 Ir"}, "after": {"eV_against_the_top_on_the_structures_mesh": -0.61, "parting_C5–H6_Å": 2.58, "bonded": "C to 1 Ir and 1 Si; C to 1 Si; H to 1 Ir"}}, "at_the_top": {"bonds_to_the_slab_Å": {"C1–Si(s)": [1.94], "C1–Ir(s)": [2.18], "C5–Si(s)": [1.89], "H6–Ir(s)": [1.9]}, "own_bonds_Å": {"C1–H2": 1.1, "C1–C3": 1.42, "C3–H4": 1.1, "C3–C5": 1.41, "C5–H6": 1.39, "C5–H7": 1.09}, "bader_charge_e": -1.18, "bader_charges_e": {"C1": -0.69, "H2": 0.05, "C3": -0.01, "H4": 0.05, "C5": -0.71, "H6": 0.07, "H7": 0.05}, "work_function_eV": {"clean": 4.95, "with_it": 4.61}, "d_band_centre_of_the_bonded_atoms_when_clean_eV": -2.11, "largest_move_of_a_slab_atom_Å": 0.24, "wavenumbers_cm-1": "877i 164 237 327 377 469 555 681 760 847 888 968 1007 1079 1124 1214 1280 1400 3011 3026 3056", "structure_Å": "C1 0.00 0.00 1.25; H2 -0.53 0.88 1.64; C3 0.34 -1.02 2.18; H4 0.36 -0.74 3.24; C5 0.77 -2.30 1.79; H6 1.78 -1.99 0.90; H7 1.14 -2.99 2.55; Ir(s) -0.67 -0.68 -0.71; Si(s) 1.41 0.53 0.03; Si(s) 0.04 -2.86 0.14; Ir(s) 2.04 -1.61 -0.94"}}, "run_times": ["a search for a fragment's poses with the learned potential PET-MAD (103 atoms): 327 s on 16 vCPUs (AMD EPYC).", "a search for a step's saddles with the learned potential PET-MAD (103 atoms): 866 s on 16 vCPUs (Intel Xeon).", "rev-vdW-DF2 search for a saddle and its ends in our DFT code, with the learned potential PET-MAD choosing the steps (103 atoms): 1,018 s on 16 vCPUs (AMD EPYC).", "rev-vdW-DF2 relaxation of a slab in our DFT code (96 atoms): 55 s on 16 vCPUs (AMD EPYC).", "rev-vdW-DF2 single point on a slab in our DFT code, with a search for lower electronic states, 3 runs (96 to 103 atoms): 29 to 359 s each on 16 vCPUs (AMD EPYC, Intel Xeon).", "r²SCAN+rVV10 single point on a slab in our DFT code, with a search for lower electronic states, 2 runs (96 to 103 atoms): 116 to 218 s each on 16 vCPUs (AMD EPYC, Intel Xeon).", "optB88-vdW single point on a slab in our DFT code, with a search for lower electronic states, 2 runs (96 to 103 atoms): 31 to 36 s each on 16 vCPUs (AMD EPYC).", "RPBE single point on a slab in our DFT code, with a search for lower electronic states, 2 runs (96 to 103 atoms): 21 to 44 s each on 16 vCPUs (AMD EPYC, Intel Xeon).", "searches for saddles and their ends with a learned potential, and not DFT (103 atoms): 24 s on one shared H100.", "rev-vdW-DF2 force constants of an adsorbate by finite differences in our DFT code, 2 runs (103 atoms): 394 to 488 s each on 16 vCPUs (AMD EPYC)."]}